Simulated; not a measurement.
{"formula": "KTl2CrF6", "space_group": "Fm-3m", "property": "band gap", "method": {"name": "HSE06, without phonons or spin–orbit coupling, but for the values that name the coupling", "program": "dft", "known_error": "In our tests on 44 magnetic insulators of 3d metals, HSE06 missed the measured gap, mostly an edge of absorption, by 0.7 eV on average, and was usually too wide."}, "notes": ["Excitations within a partly filled d shell can absorb light far below this gap.", "That is with the moments along c, and is only an estimate, since a magnet's band edges may be other states in the two methods.", "The remaining notes are on the crystal's structure and ground state.", "r²SCAN+U can choose the wrong magnetic order, or give one to a crystal that really has none."], "caution": "The crystal's structure or ground state is in some doubt; see the notes after the results.", "structure": {"cell": {"a": 8.803}, "sites": [["K", "4a", 0, 0, 0], ["Tl", "8c", 0.25, 0.25, 0.25], ["Cr", "4b", 0.5, 0.5, 0.5], ["F", "24e", 0.2829, 0, 0]], "relaxed_in": "r²SCAN+U (U = 1 eV on Cr)", "starting_structure": "a calculated one from the Materials Project"}, "values": {"band_gap_eV": 4.63, "gap_type": "direct", "valence_top_at": "X", "conduction_bottom_at": "X", "least_direct_gap_eV": 4.63, "band_gap_with_spin_orbit_eV": 4.42, "sizes_of_the_largest_moments_within_atomic_spheres_μB": {"Cr": 2.42}}, "ground_state": {"method": "r²SCAN+U", "program": "dft", "energy_above_hull_meV_per_atom": 0, "band_gap_eV": 3.31, "band_gap_with_spin_orbit_eV": 3.1, "magnetic_order": "ferromagnetic", "kind_of_order_is_decided_in_this_method": false}, "notes_on_the_results": {"notes": ["Both edges belong to the majority spin.", "The gap with spin–orbit coupling is HSE06's, less the 0.21 eV that the coupling takes from the gap in r²SCAN+U on this structure.", "The remaining notes are on the crystal's structure and ground state.", "The magnetic order is undecided, since the lowest states are too close to rank with confidence.", "The gap depends on the order: in r²SCAN+U and on the same k-points, another state, with opposed spins and no net moment, has a gap that is 0.07 eV wider."]}, "run_times": {"this_property": ["HSE06 single point with band energies (10 atoms, 3×3×3 k-mesh, bands at 3 k-points, spin-polarised): 11 s on 16 vCPUs (Intel Xeon)."]}}